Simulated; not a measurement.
{"formula": "RuAsSe", "space_group": "P2_1", "property": "point defect", "of": {"defect": "Br on Se's site", "site": ["Se", "2a", 0.3461, 0.8808, 0.8799]}, "method": {"name": "DD-RSH-CAM supercell at one k-point, with the atoms held where r²SCAN left them after a search in PBEsol, and corrected for its size", "program": "VASP 6.6.1, with our DFT code for the band gap and the permittivities, and pydefect 0.10.1 for the correction", "known_error": "Seventeen donors' levels were 0.19 eV from measured ones on average, but the six deeper than 0.1 eV were 0.4 off and the worst 1.7."}, "notes": ["Charges from +1 to −1 were calculated, in a supercell of 72 atoms whose images lie 11.5 Å apart. There, at one mean-value k-point, away from Γ, VASP relaxed eleven defect structures with PBEsol, and then, with r²SCAN, the best at each charge that the defect held. A relaxation stops, often at its first step in the second functional, once it is predicted to gain under 4 meV more in the first or 8 meV in the second, and that gain is counted. One that runs out of steps may have up to 50 meV left. The size correction (after Kumagai and Oba) uses a static permittivity of 23 to 26 by axis. Of two sites it is on the one that is lowest at a charge of +1, by 0.18 eV in PBEsol. Its other charges were started only there, and on another site its levels may differ.", "Only the nearest neighbours are listed, so longer bonds may be left out."], "caution": "Some of these results are doubtful; see the notes after them.", "values": {"host_band_gap_eV": 1.52, "stable_charges": [1, 0], "further_charges_may_be_stable": true, "transition_levels": [{"charges": "+1/0", "above_valence_band_eV": 1.06, "below_conduction_band_eV": 0.46}]}, "structure": {"cell": {"a": 6.12, "b": 6.09, "c": 6.201, "beta": 112.98}, "sites": [["Ru", "2a", 0.2243, 0, 0.4571], ["Ru", "2a", 0.2247, 0.4985, 0.9591], ["As", "2a", 0.1553, 0.1397, 0.0737], ["As", "2a", 0.3501, 0.6332, 0.3758], ["Se", "2a", 0.1603, 0.3748, 0.5672], ["Se", "2a", 0.3461, 0.8808, 0.8799]], "relaxed_in": "r²SCAN", "starting_structure": "a calculated one from the Open Quantum Materials Database"}, "ground_state": {"method": "r²SCAN", "program": "our DFT code", "energy_above_hull_meV_per_atom": 33, "magnetic_order": "none"}, "notes_on_the_results": {"notes": ["VASP then ran DD-RSH-CAM on two of the defect's structures and on the perfect cell, with the atoms held. Those are the states that were stable in r²SCAN or might become so, and the hybrid hasn't tested any other charge. The valence-band top is the perfect cell's highest level, moved by r²SCAN's step from its k-point to the true top, and the gap of 1.5 eV is DD-RSH-CAM's by our DFT code. DD-RSH-CAM's share of exact exchange falls from 100% at short range to 6% at long range, which is the inverse of the crystal's electronic permittivity, and is half way between at 0.3 Å. Where a band edge is made of d levels whose shell isn't full, DD-RSH-CAM's gap can be far too wide: by 1 to 3 eV in the monoxides from MnO to NiO (Liu et al., 2020, J. Phys.: Condens. Matter 32, 015502). In our tests it is 0.7 eV too wide in TiO₂, whose shell is empty, and in LiCoO₂, whose cobalt has no moment, it is 6.5 eV where HSE06 gives 4.2.", "As the Fermi level rises through the gap, the defect's charge goes from +1 to 0. (+1/0) lies 1.06 eV above the valence-band top and 0.46 eV below the conduction-band bottom. No negative state was found to be stable in the gap.", "Counting from the valence-band top, the study from r²SCAN's energies, in HSE06's gap of 1.7 eV, has (+1/0) at 1.43 eV. That puts (+1/0) 0.26 eV below HSE06's conduction-band bottom.", "At a charge of +1, it has 3 Ru at 2.57 Å and 1 As at 2.72 Å, where Se had 3 Ru at 2.52 to 2.55 Å and 1 As at 2.53 Å. At a charge of 0, with one unpaired electron and 57% of the atoms' spin on two Ru, it has 3 Ru at 2.57 to 2.63 Å and 1 As at 2.70 Å, where Se had 3 Ru at 2.52 to 2.55 Å and 1 As at 2.53 Å.", "At a charge of 0 a carrier has a wide orbital, which in so small a cell gains up to 0.10 eV too much by exchange with itself, so it may be bound that much less.", "This method has missed carriers that trap themselves on low-spin Co in its oxides, so it may miss one on Ru here, and a level near a band edge may in truth be deeper. At a charge of −1 the extra electrons spread widely from each of the search's usual starting structures that settled in PBEsol, whose conduction band lies too low. So four distorted starting structures were relaxed again at a k-point where that band lies 0.23 eV higher. None gave a settled structure with those electrons localised in the gap. A DX centre isn't ruled out.", "The remaining notes are on the crystal's structure and ground state.", "The crystal lies 33 meV per atom above another structure of this formula, one from our own calculations in space group P2_1/c.", "At its size, the gap in r²SCAN is typically 20 to 40% too narrow, by our tests, and can be under half the real one."]}, "run_times": {"this_property": ["Our DFT code, r²SCAN DFPT permittivity and Born charges with their ground state (12 atoms, 5×5×5 k-mesh, further k-points of its own for the field's response): 1.7 min on 16 vCPUs (Intel Xeon).", "Our DFT code, RPA@r²SCAN dielectric matrix at one q-point with its ground state (12 atoms, 4 k-points, 887 empty bands, 150 eV screening cutoff): 54 s on 16 vCPUs (Intel Xeon).", "Our DFT code, DD-RSH-CAM single point (12 atoms, 72 k-points): 4.7 min on 16 vCPUs (Intel Xeon).", "Our DFT code, DD-RSH-CAM's screened stand-in single point with band energies (12 atoms, 72 k-points, bands at 6 k-points): 9.2 min on 16 vCPUs (Intel Xeon).", "Our DFT code, r²SCAN single point (12 atoms, 48 k-points): 19 s on 4 vCPUs (Intel Xeon).", "Our DFT code, HSE06 single point with band energies (12 atoms, 72 k-points, bands at 6 k-points): 4.7 min on 16 vCPUs (Intel Xeon).", "Our DFT code, r²SCAN single point with band energies (12 atoms, 96 k-points, bands at 4 k-points): 29 s on 4 vCPUs (Intel Xeon).", "Our DFT code, r²SCAN DFPT Γ-point phonons, permittivity and Born charges with their ground state (12 atoms, 5×5×5 k-mesh, further k-points of its own for the field's response): 3.1 min on 16 vCPUs (Intel Xeon).", "pydefect, finite-size charge corrections, 12 runs: 2 to 4 s each on 4 vCPUs, summing to 31 s.", "Its runs, timed or not, include those on the perfect crystal, and the semilocal search for the defect's structures."]}}